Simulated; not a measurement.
{"formula": "RbBaCl3", "space_group": "R3c", "property": "electric field gradients and quadrupole couplings", "method": {"name": "r²SCAN+rVV10", "program": "dft", "known_error": "In our tests on 74 crystals, 83 quadrupole couplings of various elements lay typically 10% from the measured ones, and within 25% four times in five, though small ones can be far off."}, "notes": ["The gradients are for atoms at rest. Vzz is the tensor's principal value of largest size. A coupling is the size of eQVzz/h, for the isotope's tabulated quadrupole moment Q (Stone, IAEA, INDC(NDS)-0833, 2021).", "The remaining notes are on the crystal's structure and ground state.", "The gap of a halide in r²SCAN+rVV10 is typically 25 to 35% too narrow, by our tests."], "values": {"sites": {"Rb": {"Vzz_1e21_V_per_m2": 2.19, "asymmetry": 0.0, "isotope": "87Rb", "quadrupole_coupling_size_MHz": 7.06, "highest_NQR_line_MHz": 3.53}, "Ba": {"Vzz_1e21_V_per_m2": 3.27, "asymmetry": 0.0, "isotope": "137Ba", "quadrupole_coupling_size_MHz": 18.6, "highest_NQR_line_MHz": 9.32}, "Cl": {"Vzz_1e21_V_per_m2": 1.4, "asymmetry": 0.04, "Vzz_axis": "at 22° to its shortest bond (to Ba)", "isotope": "35Cl", "quadrupole_coupling_size_MHz": 2.76, "highest_NQR_line_MHz": 1.38}}}, "structure": {"cell": {"a": 8.094, "c": 19.998}, "sites": [["Rb", "6a", 0, 0, 0], ["Ba", "6a", 0, 0, 0.2205], ["Cl", "18b", 0.0645, 0.3641, 0.287]], "relaxed_in": "r²SCAN+rVV10", "starting_structure": "a calculated one from the Alexandria database"}, "ground_state": {"method": "r²SCAN+rVV10", "program": "dft", "energy_above_hull_meV_per_atom": 88, "magnetic_order": "none"}, "notes_on_the_results": {"notes": ["Among the atoms of Cl, Vzz lies along 6 different directions.", "By Löwdin's projections, Cl's p orbital along the axis of Vzz holds 1.83 electrons, and the two across it 1.90 each on average. These counts move charge from anions to cations, so they compare only between sites with like neighbours, and to about 0.03 electron. In our tests an imbalance of under 0.2 electron followed the gradient poorly."]}, "run_times": {"this_property": ["r²SCAN+rVV10 single point with electric field gradients (10 atoms, 5×5×5 k-mesh): 33 s on 4 vCPUs (Intel Xeon).", "r²SCAN+rVV10 single point (10 atoms, 5×5×5 k-mesh): 34 s on 4 vCPUs (Intel Xeon).", "Together these used 4.5 vCPU-minutes."]}}